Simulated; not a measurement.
{"formula": "TaB2", "space_group": "P6/mmm", "property": "the thermal expansion, the Grüneisen parameter, and the volume and bulk modulus when warm", "method": {"name": "quasi-harmonic phonons, starting from the crystal as relaxed in r²SCAN", "program": "The DFT code; the learned potential PET-OMAD; the learned potential PET-MAD; the learned potential PET-OMat", "settings": {"functional": "PBEsol", "axes": false}, "run_in": "PBEsol", "by_quantity": ["bulk modulus: PBEsol, Reuss's bound at 300 K, on the crystal relaxed again in that", "Grüneisen parameter: PBEsol, quasi-harmonic to first order, at 300 K, on the crystal relaxed again in that", "heat capacity: PBEsol, quasi-harmonic to first order, at constant pressure, with the electrons' part, if any, at 300 K, on the crystal relaxed again in that", "linear thermal expansion: PBEsol, quasi-harmonic to first order, at 300 K, on the crystal relaxed again in that; a mean over directions", "mean linear thermal expansion: PBEsol, quasi-harmonic to first order, on the crystal relaxed again in that; a mean over directions"], "in_general": "Phonons at a few wavevectors are calculated with the crystal pulled and pushed, after relaxing it in the chosen functional. Grüneisen's relation gives the expansion, at the volume of 0 K. Further anharmonicity and magnetic disorder are left out. For 50 simple crystals at 300 K, PBEsol and r²SCAN were typically 5–10% off measurement, and one time in ten a quarter off (Adachi, 2009; Corruccini and Gniewek, 1961; others). The DFT code gives the forces and stresses. Our own scripts take the compliance and the phonons by finite differences, and sum over the modes. Learned potentials, on structures that they relaxed, usually guide the choice of wavevectors and swelling.", "caveats": ["Learned potentials only chose its wavevectors and screened its stability.", "This first-order formula was chosen here over the full quasi-harmonic one because it matched measured expansions better, and this crystal may have been among those compared."]}, "values": {"mean_linear_thermal_expansion_at_300_K_by_PBEsol_in_10⁻⁶/K": 6.4, "mean_linear_thermal_expansion_from_300_to_1000_K_by_PBEsol_in_10⁻⁶/K": 8.0, "mean_Grüneisen_parameter_at_300_K_by_PBEsol": 1.93, "thermal_pressure_coefficient_at_300_K_by_PBEsol_in_MPa/K": 5.92, "Reuss_bulk_modulus_at_300_K_by_PBEsol_in_GPa": "305.7 (and 317.1 at 0 K without vibrations)", "heat_capacity_at_constant_pressure_at_300_K_by_PBEsol_in_J/(K·mol_of_atoms)": 17.0, "volume_at_300_K_with_vibrations_by_PBEsol_in_Å³_per_atom": "9.13 (and 9.03 without them)", "mean_linear_thermal_expansion_at_300_K_in_the_full_quasi-harmonic_approximation_by_PBEsol_in_10⁻⁶/K": 6.6, "share_of_the_positive_part_of_the_expansion_at_300_K_that_modes_with_a_negative_Grüneisen_parameter_cancel_by_PBEsol_in_%": 0}, "structure": {"cell": {"a": 3.09, "c": 3.306}, "sites": [["Ta", "1a", 0, 0, 0], ["B", "2d", "1/3", "2/3", 0.5]], "relaxed_in": "r²SCAN", "starting_structure": "a measured one from the Crystallography Open Database"}, "notes_on_the_results": {"notes": ["Thermal expansion, quasi-harmonic to first order, in the DFT code with PBEsol, after relaxing the crystal again in that method, to 9.03 Å³ per atom. The phonons are frozen waves at 6 special wavevectors, in supercells of up to 12 atoms, with the crystal pulled and pushed by up to 0.8%. The wavevectors were chosen by the learned potentials PET-OMAD and PET-MAD, which give 7.9 and 6.6 × 10⁻⁶/K for the mean coefficient, on structures that the potentials relaxed and DFT didn't. In our tests such a set typically missed a denser one's mean coefficient by 1%, and one time in ten by 4%.", "At 300 K the mean linear coefficient is 6.4 × 10⁻⁶/K. The mean coefficient is 3.0 at 100 K, 5.0 at 200 K, 7.2 at 400 K, 7.8 at 500 K, 8.3 at 700 K, 8.7 at 1000 K and 8.9 at 1300 K, and averages 8.0 from 300 to 1000 K. The modes and the stiffness are kept as at 0 K, so a real crystal's coefficient usually rises further when hot.", "At 300 K the coefficient is the mean Grüneisen parameter, 1.93, times the heat capacity, 3.06 J/(K cm³), over three times the bulk modulus, 309.2 GPa by Reuss's bound, all at the volume that zero-point motion gives at 0 K. The first two multiply to the thermal pressure coefficient, by which the pressure rises at fixed volume: 5.92 MPa/K. The full quasi-harmonic approximation, which lets the crystal soften as it swells and here, as a simplification, takes each frequency as a straight line in the strain, gives 6.6 × 10⁻⁶/K, which is no surer.", "The lowest third of the modes, at 139 cm⁻¹ on average and with 99% of their kinetic energy on Ta, have a Grüneisen parameter of 2.43, and add 3.8 × 10⁻⁶/K to the mean coefficient. For the middle third (511 cm⁻¹, 99% on B) those are 1.52 and 1.5, and for the highest (720 cm⁻¹, 100% on B) 1.42 and 0.9. In our test, a finer set of wavevectors typically moved such a parameter by under 0.1, but by up to 0.4, and a frequency by up to 6%. The electrons add 0.1 × 10⁻⁶/K to the mean coefficient. No mode at these wavevectors has a negative Grüneisen parameter.", "Zero-point motion changes the static crystal's volume by +0.75%, and warming to 300 K by a further +0.33%, which makes 9.13 Å³ per atom. That takes the bulk modulus from the static crystal's 317.1 GPa to 305.7. The heat capacity at 300 K is 16.8 J/(K·mol of atoms) at constant volume, and 17.0 at constant pressure. Of each, 0.2 is the electrons'.", "The calculated modes' frequencies follow, in cm⁻¹ at the volume of 0 K, with each one's Grüneisen parameter under an even pressure in brackets. At q = (1/4, 0, 0), which stands for 12.5% of the zone: 106 (2.42), 114 (1.60), 155 (1.87), 451 (1.55), 490 (1.80), 512 (1.60), 541 (1.45), 779 (1.44), 780 (1.57). At q = (1/4, 0, 1/4), which stands for 25.0% of the zone: 117 (2.31), 124 (2.16), 157 (2.26), 451 (1.49), 499 (1.78), 525 (1.54), 560 (1.38), 771 (1.58), 792 (1.41). At q = (1/4, 0, 1/2), which stands for 12.5% of the zone: 98 (5.16), 130 (2.59), 155 (1.72), 454 (1.42), 525 (1.65), 531 (1.43), 561 (1.46), 783 (1.56), 804 (1.38). At q = (1/4, 1/4, 0), which stands for 12.5% of the zone: 132 (2.92), 157 (1.87), 159 (2.32), 492 (1.76), 496 (1.60), 535 (1.09), 662 (1.29), 742 (1.39), 805 (1.58). At q = (1/4, 1/4, 1/4), which stands for 25.0% of the zone: 142 (2.66), 151 (2.34), 159 (1.93), 514 (1.39), 524 (1.64), 569 (1.19), 641 (1.36), 748 (1.36), 791 (1.61). At q = (1/4, 1/4, 1/2), which stands for 12.5% of the zone: 107 (4.53), 155 (1.81), 167 (1.94), 542 (1.13), 557 (1.51), 582 (1.34), 615 (1.46), 756 (1.33), 774 (1.66). Here q is in the reciprocal axes of the conventional cell.", "In DFT the crystal is stable at the wavevectors that were calculated, near the volume that zero-point motion gives it, and hasn't been tested elsewhere. The electrons are smeared by 0.25 eV, which can hide an instability that comes from states near the Fermi level. The crystal is stable throughout the zone in the learned potentials PET-OMAD, PET-MAD and PET-OMat, on structures that the potentials relaxed and DFT didn't. Left out are defects, melting and other changes of phase, and any anharmonicity beyond the modes' shift with strain."], "on_the_method": {"caveats": ["The wavevectors were chosen by the learned potentials PET-OMAD and PET-MAD, which give 7.9 and 6.6 × 10⁻⁶/K for the mean coefficient, on structures that the potentials relaxed and DFT didn't. In our tests such a set typically missed a denser one's mean coefficient by 1%, and one time in ten by 4%.", "For the middle third (511 cm⁻¹, 99% on B) those are 1.52 and 1.5, and for the highest (720 cm⁻¹, 100% on B) 1.42 and 0.9. In our test, a finer set of wavevectors typically moved such a parameter by under 0.1, but by up to 0.4, and a frequency by up to 6%."]}}, "run_times": {"this_calculation": ["PBEsol single point, 37 runs: from 1 s (3 atoms, 448 k-points) to 31 s (12 atoms, 270 k-points) on 4 vCPUs (Intel Xeon), summing to 7.4 min.", "PBEsol relaxation, 2 runs (3 atoms): 4 s (1,584 k-points, 4 steps) and 11 s (9,680 k-points, 5 steps) on 4 vCPUs (Intel Xeon).", "The learned potential PET-OMAD, relaxation, and quasi-harmonic phonons in supercells (3-atom unit cell): 27 s on 4 vCPUs (AMD EPYC).", "The learned potential PET-MAD, relaxation, and quasi-harmonic phonons in supercells (3-atom unit cell): 37 s on 4 vCPUs (AMD EPYC).", "The learned potential PET-OMat, relaxation, and quasi-harmonic phonons in supercells (3-atom unit cell): 27 s on 4 vCPUs (AMD EPYC).", "Together these used 37 vCPU-minutes."]}}